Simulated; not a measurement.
{"material": "amorphous Al₆₉Zn₁₈Si₁₃ oxide", "family": "silicate glasses and oxynitrides", "design": {"base": "Al", "second": "Si", "second_percent": 13, "third": "Zn", "third_percent": 18, "fourth": null, "fourth_percent": 0, "nitrogen": 0}, "nominal_atomic_percent": {"Al": 27.88, "O": 59.6, "Si": 5.25, "Zn": 7.27}, "method": "One cell of this glass, which learned potentials quenched from the melt and DFT then relaxed. One cell's values scatter about the glass's. Springs kept the hot anions from pairing. So fast a quench leaves more disorder than a real glass has, and the composition may really crystallise or unmix. VASP then calculated the cells in r²SCAN+rVV10 at one k-point, without spin. A cell counts as relaxed if no force is over 0.15 eV/Å. A learned potential proposes how the ions follow a strain or a field, and directions in which it slides are pinned. That can leave one cell's modulus a fifth too high. The moduli are Voigt's averages, an upper bound. Neighbours are counted within 1.32 times the cation's usual distance to its three nearest anions, and their means are over the cations. The mean bond length averages each kind of bond's median. The formation energy is from the elements' crystals and molecules, whose runs had their own cutoff and k-meshes, with no correction. The electrons' responses are plain r²SCAN's. The spectrum is of independent electrons on a finer mesh, with the empty bands raised by HSE06's shift. Tauc's line is fitted where α is 30,000 to 200,000 per cm, and no gap is given where it ends well below the cells' lowest transitions. The index is at 633 nm, from ε∞ in a finite field, with that spectrum's dispersion.", "check_against_measurements": {"summary": "Against measurements on dense films and bulk glasses of oxides and oxynitrides, this method's mean error, and its root-mean-square error in a change, were: density 1% low and 5% (45 cases); Young's modulus 18% low and 21% (29 cases); index 1% high and 3% (34 cases); dielectric constant κ 3% low and 37% (76 cases); Tauc gap 13% low and 23% (31 cases, and 1 with no value). Over amorphous materials of all sorts, they were 1% high and 2% for 50 bond lengths, and 1% high and 13% for 53 coordination numbers. No formation energy or thermal conductivity was compared.", "properties": {"density": {"bar": "met", "least_change_taken_as_resolved": "12%"}, "Young's modulus": {"bar": "missed, with an error in a change of 21% (23% among films), against a bar of 11% and 64% for predicting no change", "least_change_taken_as_resolved": "26%"}, "refractive index": {"bar": "missed, with an error in a change of 4.1% among films, against a bar of 3.5% and 19% for predicting no change", "least_change_taken_as_resolved": "7%"}, "dielectric constant κ": {"bar": "missed, with an error in a change of 37% (45% among films), against a bar of 15% and 90% for predicting no change", "least_change_taken_as_resolved": "57%"}, "Tauc gap": {"bar": "missed, with an error in a change of 23%, against a bar of 9% and 39% for predicting no change", "least_change_taken_as_resolved": "26%"}, "mean bond length": {"bar": "missed, with an error in a change of 2.7% among films, against a bar of 2% and 22% for predicting no change", "least_change_taken_as_resolved": "4%"}, "mean coordination number": {"bar": "missed, with an error in a change of 13% (15% among films), against a bar of 10% and 69% for predicting no change", "least_change_taken_as_resolved": "17%"}}}, "atoms_in_the_cell": {"Al": 28, "O": 61, "Si": 6, "Zn": 7}, "density_g_per_cm3": 3.416, "youngs_modulus_gpa": 146.613, "mean_coordination": 4.512, "mean_bond_length_angstrom": 1.814, "formation_energy_ev_per_atom": -2.951, "bulk_modulus_gpa": 116.009, "shear_modulus_gpa": 56.855, "failures": [], "structure_from_the_learned_potential": {"cubic_cell_side_angstrom": 10.473, "positions_angstrom": {"Al": [[8.972, 5.43, 2.987], [3.049, 1.928, 8.812], [2.25, 6.128, 0.587], [3.536, 9.663, 9.911], [9.546, 4.135, 5.893], [9.485, 6.514, 7.893], [5.078, 6.556, 9.657], [4.615, 5.775, 6.529], [2.66, 4.647, 8.64], [0.479, 1.056, 10.331], [8.456, 2.469, 9.088], [9.075, 10.245, 1.172], [10.259, 1.367, 7.305], [1.728, 6.406, 6.01], [5.342, 0.066, 7.594], [6.698, 4.219, 4.448], [3.617, 8.526, 5.372], [10.103, 4.846, 0.013], [4.913, 0.697, 5.174], [1.14, 4.759, 3.301], [6.837, 4.713, 7.514], [5.544, 3.59, 9.893], [1.911, 2.318, 5.939], [8.155, 7.186, 0.265], [0.809, 9.386, 6.637], [6.421, 8.996, 9.898], [7.37, 10.148, 3.568], [7.537, 1.668, 6.025]], "O": [[5.874, 2.5, 0.785], [10.269, 4.952, 1.806], [1.945, 6.055, 4.282], [10.062, 1.337, 1.35], [10.45, 9.786, 10.409], [2.057, 9.36, 9.066], [8.495, 1.848, 7.421], [8.04, 8.963, 0.41], [9.759, 7.084, 3.542], [5.664, 0.463, 3.657], [6.668, 9.72, 8.286], [5.507, 5.835, 8.046], [0.175, 2.79, 6.207], [8.869, 3.618, 10.4], [7.669, 3.988, 2.761], [1.255, 4.691, 9.803], [5.855, 4.611, 5.998], [9.88, 10.131, 7.412], [4.675, 8.383, 9.662], [3.121, 9.763, 1.198], [5.658, 10.355, 0.513], [5.836, 1.415, 6.511], [6.753, 3.365, 8.666], [4.131, 0.548, 8.77], [5.575, 5.114, 0.203], [3.348, 6.018, 9.673], [7.824, 0.137, 5.223], [3.432, 9.077, 3.706], [3.04, 7.222, 1.853], [9.247, 6.228, 9.726], [0.202, 7.873, 8.237], [3.836, 3.382, 9.515], [7.884, 6.544, 1.891], [10.017, 4.554, 4.205], [3.55, 1.779, 5.036], [2.914, 5.493, 7.024], [7.598, 0.768, 2.041], [7.833, 1.113, 10.066], [9.118, 9.594, 2.881], [10.386, 8.917, 5.129], [2.363, 4.747, 1.862], [10.304, 1.932, 8.991], [2.121, 8.168, 6.232], [6.773, 8.477, 3.522], [2.499, 2.97, 7.526], [4.521, 9.777, 6.188], [2.144, 1.557, 10.274], [2.115, 3.435, 4.241], [4.993, 3.686, 3.711], [6.722, 7.237, 9.827], [3.439, 2.041, 2.359], [4.419, 6.988, 5.317], [1.042, 7.382, 0.235], [1.461, 0.66, 6.537], [8.279, 7.484, 6.995], [7.913, 3.216, 5.278], [5.473, 6.186, 2.79], [1.07, 8.916, 2.654], [7.541, 5.945, 4.29], [0.107, 5.881, 6.483], [8.58, 4.875, 7.316]], "Si": [[0.782, 8.527, 9.614], [10.248, 8.637, 3.555], [2.625, 8.701, 2.341], [6.695, 1.115, 0.715], [3.584, 2.835, 3.75], [6.828, 6.956, 3.141]], "Zn": [[5.955, 4.445, 1.906], [8.86, 2.792, 1.743], [4.435, 0.35, 2.191], [3.705, 6.261, 3.476], [9.081, 7.098, 5.363], [2.624, 3.098, 0.902], [8.18, 9.404, 7.059]]}}, "structure_relaxed_by_dft": {"cubic_cell_side_angstrom": 10.465, "positions_angstrom": {"Al": [[8.966, 5.429, 2.987], [3.038, 1.926, 8.799], [2.25, 6.128, 0.586], [3.528, 9.661, 9.898], [9.547, 4.133, 5.892], [9.469, 6.496, 7.885], [5.066, 6.55, 9.65], [4.617, 5.769, 6.524], [2.656, 4.643, 8.624], [0.484, 1.05, 10.327], [8.455, 2.464, 9.082], [9.068, 10.237, 1.177], [10.253, 1.36, 7.299], [1.722, 6.399, 6.008], [5.336, 0.067, 7.587], [6.704, 4.213, 4.442], [3.618, 8.52, 5.372], [10.095, 4.837, 0.008], [4.905, 0.701, 5.168], [1.138, 4.763, 3.303], [6.83, 4.691, 7.509], [5.532, 3.585, 9.884], [1.907, 2.315, 5.933], [8.149, 7.18, 0.264], [0.811, 9.369, 6.648], [6.41, 8.983, 9.895], [7.371, 10.15, 3.57], [7.535, 1.669, 6.022]], "O": [[5.873, 2.498, 0.782], [10.258, 4.935, 1.803], [1.942, 6.061, 4.277], [10.058, 1.333, 1.351], [10.44, 9.773, 10.408], [2.047, 9.353, 9.052], [8.489, 1.842, 7.419], [8.033, 8.957, 0.414], [9.757, 7.079, 3.528], [5.668, 0.479, 3.655], [6.657, 9.712, 8.284], [5.5, 5.809, 8.047], [0.174, 2.781, 6.201], [8.861, 3.613, 10.389], [7.667, 3.986, 2.765], [1.25, 4.678, 9.789], [5.857, 4.608, 5.987], [9.874, 10.117, 7.419], [4.661, 8.372, 9.656], [3.12, 9.768, 1.19], [5.659, 10.344, 0.514], [5.833, 1.416, 6.505], [6.745, 3.348, 8.662], [4.126, 0.548, 8.764], [5.554, 5.107, 0.205], [3.339, 6.011, 9.659], [7.825, 0.142, 5.225], [3.425, 9.077, 3.71], [3.042, 7.226, 1.839], [9.237, 6.22, 9.714], [0.198, 7.857, 8.223], [3.822, 3.382, 9.511], [7.88, 6.542, 1.89], [10.009, 4.559, 4.205], [3.542, 1.781, 5.03], [2.914, 5.49, 7.012], [7.595, 0.77, 2.045], [7.843, 1.109, 10.063], [9.109, 9.593, 2.889], [10.388, 8.902, 5.132], [2.36, 4.756, 1.861], [10.303, 1.928, 8.985], [2.123, 8.154, 6.237], [6.769, 8.482, 3.512], [2.503, 2.975, 7.512], [4.514, 9.777, 6.185], [2.149, 1.547, 10.267], [2.109, 3.442, 4.24], [4.998, 3.684, 3.707], [6.711, 7.226, 9.826], [3.43, 2.053, 2.352], [4.433, 6.989, 5.319], [1.033, 7.369, 0.235], [1.462, 0.654, 6.54], [8.262, 7.469, 6.988], [7.915, 3.215, 5.279], [5.462, 6.192, 2.777], [1.069, 8.917, 2.643], [7.536, 5.945, 4.283], [0.103, 5.866, 6.479], [8.573, 4.859, 7.317]], "Si": [[0.772, 8.516, 9.603], [10.246, 8.636, 3.553], [2.627, 8.704, 2.333], [6.699, 1.113, 0.713], [3.58, 2.844, 3.748], [6.818, 6.959, 3.135]], "Zn": [[5.946, 4.434, 1.903], [8.875, 2.8, 1.756], [4.437, 0.367, 2.185], [3.702, 6.259, 3.469], [9.067, 7.097, 5.352], [2.626, 3.108, 0.89], [8.174, 9.391, 7.073]]}}, "run_times": ["melt and quench on the learned potential PET-MAD-S 1.6 (with VASP's single points, to correct its pressure), 6 runs (99 to 102 atoms): 4,097 to 4,565 s each on 4 vCPUs (AMD EPYC).", "r²SCAN+rVV10 relaxation in VASP, 6 runs (99 to 102 atoms): 334 to 810 s each on 16 vCPUs (AMD EPYC, Intel Xeon).", "r²SCAN response to a field in VASP, 4 runs (99 to 102 atoms): 506 to 1,031 s each on 16 vCPUs (Intel Xeon).", "r²SCAN+rVV10 force constants in VASP, 4 runs (99 to 102 atoms): 761 to 1,131 s each on 16 vCPUs (AMD EPYC).", "r²SCAN+rVV10 elastic constants in VASP, 5 runs (99 to 102 atoms): 1,005 to 1,939 s each on 16 vCPUs (AMD EPYC, Intel Xeon).", "HSE06 levels in VASP, 4 runs (99 to 102 atoms): 124 to 178 s each on 16 vCPUs (AMD EPYC).", "r²SCAN optical spectrum in VASP, 4 runs (99 to 102 atoms): 425 to 583 s each on 16 vCPUs (AMD EPYC, Intel Xeon).", "r²SCAN+rVV10 elastic constants in VASP, with no result: 1,765 s on 16 vCPUs (AMD EPYC)."]}